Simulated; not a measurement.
{"formula": "LaAu2Ga2", "space_group": "P4/nmm", "property": "plasma frequency and Fermi velocity", "method": {"name": "r²SCAN", "program": "The DFT code and BoltzTraP2 26.3.1", "known_error": "In our tests on 28 metals, its plasma frequencies missed the measured ones by 13% in the median and were mostly too high, most of all in the magnets Fe and FeSn, at 1.7 and 2.6 times the measured."}, "notes": ["BoltzTraP2 interpolated the bands from 1560 irreducible k-points. The sums over the Fermi surface are at 300 K, without spin–orbit coupling. The plasma frequency is Drude's, unscreened. All electrons are taken to have one mean free path λ, which isn't calculated. Correlations that make electrons heavier are left out."], "values": {"plasma_frequency_eV": 4.9, "rms_fermi_velocity_1e5_m_per_s": 6.0, "resistivity_times_mean_free_path_1e-16_ohm_m2": 13.2, "lowest_plasma_frequency_eV": 3.79, "highest_plasma_frequency_eV": 5.38, "resistivity_times_mean_free_path_along_best_axis_1e-16_ohm_m2": 11.1, "resistivity_times_mean_free_path_along_worst_axis_1e-16_ohm_m2": 20.7}, "structure": {"origin_choice": 2, "cell": {"a": 4.467, "c": 10.436}, "sites": [["La", "2c", 0.25, 0.25, 0.2507], ["Au", "2a", 0.75, 0.25, 0], ["Au", "2c", 0.25, 0.25, 0.6282], ["Ga", "2b", 0.75, 0.25, 0.5], ["Ga", "2c", 0.25, 0.25, 0.8699]], "relaxed_in": "r²SCAN", "starting_structure": "a calculated one from the Alexandria database"}, "ground_state": {"method": "r²SCAN", "program": "dft", "energy_above_hull_meV_per_atom": 0, "magnetic_order": "none"}, "notes_on_the_results": {"notes": ["The plasma frequency is 5.38 eV in the ab plane and 3.79 along c, with a root mean square of 4.90. On their own k-mesh, these sums have 0.53 states per eV and atom at the Fermi level.", "The resistivity times λ is 11.1 × 10⁻¹⁶ Ω m² in the ab plane and 20.7 along c, with a harmonic mean of 13.2."]}, "run_times": {"this_property": ["r²SCAN single point with band energies (10 atoms, 256 k-points, bands at 50 k-points): 21 s on 4 vCPUs (AMD EPYC).", "r²SCAN single point with band energies, 9 runs (10 atoms, 256 k-points): from 9 s (bands at 105 k-points) to 29 s (bands at 320 k-points) on 16 vCPUs (AMD EPYC), summing to 3.0 min.", "BoltzTraP2, band interpolation and Boltzmann transport, 5 runs (10 atoms): from 5 s (6 bands, 50 irreducible k-points) to 20 s (7 bands, 1,560 irreducible k-points) on 4 vCPUs (AMD EPYC), summing to 45 s.", "Together these used 52 vCPU-minutes."]}}